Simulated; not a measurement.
{"formula": "SnGeS3", "space_group": "P2_1/c", "property": "Bader charges", "method": {"name": "r²SCAN+rVV10, with Bader's analysis of the density", "program": "our DFT code", "known_error": "In our tests on over 100 crystals, our DFT code's and VASP's mean charges of an element differed by 0.01 e in the median, and by about 0.3 e at most, in perchlorates, where our DFT code's match a calculation with all the electrons."}, "notes": ["Sites are numbered by element in the order of the structure's list, and are given only where an element's atoms differ by 0.05 e or more.", "A Bader charge is not an oxidation state: in a salt it's usually smaller, and in an alloy it also counts how the atoms share the space.", "Our own script averages the atoms' charges, and gives any maximum of the density on a bond between two like atoms of a non-metal or metalloid to those atoms.", "The values leave out spin–orbit coupling.", "The remaining notes are on the crystal's structure and ground state.", "The gap in r²SCAN+rVV10 is typically 20 to 30% too narrow, by our tests."], "caution": "The crystal's structure or ground state is in some doubt; see the notes after the results.", "structure": {"cell": {"a": 7.313, "b": 10.14, "c": 6.849, "beta": 105.2}, "sites": [["Sn", "4e", 0.1234, 0.0802, 0.2743], ["Ge", "4e", 0.3177, 0.7094, 0.4966], ["S", "4e", 0.0529, 0.6769, 0.9195], ["S", "4e", 0.2224, 0.5055, 0.415], ["S", "4e", 0.4906, 0.2159, 0.6873]], "relaxed_in": "r²SCAN+rVV10", "starting_structure": "a measured one from the Crystallography Open Database"}, "values": {"mean_charges_e": {"Sn": 1.12, "Ge": 1.42, "S": -0.85}, "charges_of_unlike_sites_e": {"S1": -0.91, "S2": -0.86, "S3": -0.77}, "mean_basin_volumes_Å3": {"Sn": 25.1, "Ge": 12.7, "S": 28.2}}, "ground_state": {"method": "r²SCAN+rVV10", "program": "our DFT code", "energy_above_hull_meV_per_atom": 0, "magnetic_order": "none"}, "notes_on_the_results": {"notes": ["The remaining notes are on the crystal's structure and ground state.", "Learned potentials relaxed some other structures of this formula and put them higher, and DFT didn't calculate them, so one may still be lower."]}, "run_times": {"this_property": ["Our DFT code, r²SCAN+rVV10 single point with Bader charges (20 atoms, 90 k-points): 26 s on 16 vCPUs (AMD EPYC)."]}}